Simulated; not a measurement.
{"material": "IrGa on GaN(0001)", "family": "contacts to nitride semiconductors", "design": {"semiconductor": "GaN", "face": "(0001)", "contact": "IrGa"}, "name": "IrGa on GaN(0001)", "semiconductor": "GaN", "semiconductor_face": "(0001)", "contact": "IrGa", "contact_structure": "relaxed from COD 1523837", "contact_space_group": "Pm-3m", "spin": "none, so any magnetic order is left out", "terminating_element": null, "segregated_element": null, "method": "Periodic cells of alternating semiconductor and contact, each with two interfaces and its own orientation of the contact, which takes the strain. The learned potential PET-MAD chose each cell's endings and arrangement. Our DFT code then relaxed all but the semiconductor's middle in r²SCAN (PAW, 480 eV). A barrier joins r²SCAN's Fermi level to the bulk's HSE06 band edges through the electrostatic potential in that middle, with spin–orbit coupling in the valence edge. It is the named face's, and the interface energy is the mean of that face's and the opposite one's. The interface energy is against the bulk semiconductor and the strained contact, whose strain energy is the learned potential's, at the chemical potentials given, and against the pure element for any added atoms. A relaxation has settled once its forces are under 0.12 eV/Å and the next step promises under 0.03 eV, or once they are under 0.35 eV/Å and two steps have gained under 0.03 eV.", "check_against_measurements": {"summary": "This method failed its comparison with measurements on such contacts. Against published electron barriers of 13 contacts on GaN and AlN, it was 1.16 eV off (root mean square), though studies of n-type and p-type layers differ by more than that among themselves. Within one study, the difference between two contacts was 1.00 eV off, which is worse than the 0.42 eV of predicting none. AlGaN₂, BN, most compounds and interface energies are unchecked. That comparison came before the search was made to favour stoichiometric faces, and a rerun of most of its cases was still worse than predicting none. The calculated gaps of GaN and AlN are 3.15 and 5.61 eV, against a measured 3.43 (Liu et al., MRS Proceedings) and 6.02 (Physical Review B 82, 075208, 2010). So these values are this method's, and aren't known to be a real contact's.", "properties": {}}, "notes": ["with one cell, the barrier is that of the arrangement found, and another search could give a different one", "on this polar face the barrier is rough, as the potential's slope in the semiconductor's middle is followed in a straight line to the face", "every interface is clean and at 0 K; the search lets the outer 3 to 4 Å of each crystal mix, which for a reactive metal can take up most or all of the contact, as that may be only 11 Å thick", "the search is short and can miss the lowest arrangement, and the barriers have no image lowering or band bending", "the k-mesh is shifted to leave out the zone's centre, so states at a band's very edge aren't sampled; a negative barrier means that the Fermi level lies in the band, and its size is rough", "VASP supplied the band edges' small steps from the k-mesh to the true extrema, and the spin–orbit shift", "the search could add or remove outer atoms, so the element that meets the contact needn't be the one that usually ends this face"], "caution": "Some of these results are doubtful; see the notes after them.", "electron_barrier_eV": 0.22, "hole_barrier_eV": 2.93, "hse06_band_gap_eV": 3.15, "interface_energy_J_per_m2": 1.39, "values_are": "means over the cells", "cells_without_a_result": 0, "barrier_standard_error_eV": 0.27, "barrier_standard_error_is": "from the 0.27 eV by which such a contact's cells usually scatter", "chemical_potentials_against_the_elements_eV": {"Ga": -0.43, "N": -0.88, "Ir": -0.43}, "cells": [{"contact_face": "(111)", "contact_strains_percent": [-1.4, -1.4], "area_angstrom2": 61.6, "formula": "Ga91Ir30N54", "electron_barrier_eV": 0.22, "hole_barrier_eV": 2.93, "interface_energy_J_per_m2": 1.39, "rough_electron_barrier_at_the_opposite_face_eV": 1.3, "k_mesh": [4, 4, 1], "largest_force_eV_per_angstrom": 0.066, "relaxation_settled": true, "thickest_mixed_layer_angstrom": 0.0, "contact_atoms": 58, "contact_atoms_over_3.6_angstrom_from_the_semiconductors": 41, "structure_from_the_learned_potential": {"lattice_angstrom": [[-1.594, 8.284, 0.0], [-6.377, -5.523, 0.0], [0.268, -2.811, 36.562]], "species": ["Ga", "Ga", "Ga", "Ga", "Ir", "Ir", "Ir", "Ir", "Ga", "Ga", "Ga", "Ga", "Ir", "Ir", "Ir", "Ga", "Ga", "Ga", "Ga", "Ga", "Ga", "Ga", "N", "N", "N", "N", "N", "N", "N", "Ga", "Ga", "Ga", "Ga", "Ga", "Ga", "Ga", "N", "N", "N", "N", "N", "N", "N", "Ga", "Ga", "Ga", "Ga", "Ga", "Ga", "Ga", "N", "N", "N", "N", "N", "N", "N", "Ga", "Ga", "Ga", "Ga", "Ga", "Ga", "Ga", "N", "N", "N", "N", "N", "N", "N", "Ga", "Ga", "Ga", "Ga", "Ga", "Ga", "Ga", "N", "N", "N", "N", "N", "N", "N", "Ga", "Ga", "Ga", "Ga", "Ga", "Ga", "Ga", "N", "N", "N", "N", "N", "N", "N", "Ga", "Ga", "Ga", "Ga", "Ga", "Ga", "Ga", "N", "N", "N", "N", "Ga", "Ga", "N", "N", "N", "Ga", "Ga", "Ga", "Ga", "Ga", "N", "N", "N", "Ga", "N", "N", "Ga", "Ga", "Ga", "Ga", "Ga", "Ga", "Ir", "Ir", "Ir", "Ga", "Ga", "Ga", "Ga", "Ir", "Ir", "Ir", "Ir", "Ga", "Ga", "Ga", "Ga", "Ir", "Ir", "Ir", "Ir", "Ga", "Ga", "Ga", "Ga", "Ir", "Ir", "Ir", "Ir", "Ga", "Ga", "Ga", "Ga", "Ir", "Ir", "Ir", "Ir", "Ga", "Ga", "Ga", "Ga", "Ir", "Ir", "Ir", "Ir"], "cartesian_positions_angstrom": [[-1.473, 2.207, -14.265], [-2.262, 6.334, -14.241], [-5.46, 3.598, -14.23], [-4.636, -0.551, -14.068], [-7.034, -1.039, -13.507], [-6.285, -5.156, -13.466], [-3.048, -2.384, -13.454], [-3.861, 1.779, -13.461], [-6.143, 1.147, -12.554], [-5.429, -2.747, -12.463], [-2.231, -0.097, -12.444], [-3.265, 4.072, -12.292], [-1.563, 2.309, -11.674], [-2.092, 6.293, -11.635], [-5.71, 3.49, -11.594], [-3.444, 1.66, -10.157], [-1.44, 4.396, -10.173], [-6.155, -3.774, -10.094], [-6.594, 1.735, -10.056], [-4.88, 5.046, -9.977], [-4.579, -0.794, -9.96], [-1.892, -1.025, -9.917], [-1.57, 4.561, -8.196], [-3.222, 1.845, -8.162], [-6.321, -3.695, -8.149], [-6.41, 1.812, -8.125], [-4.759, 4.639, -8.07], [-1.601, -0.884, -8.023], [-4.777, -0.908, -7.996], [-1.595, 2.731, -7.532], [-4.796, 2.77, -7.508], [-3.142, 5.511, -7.456], [-6.389, -0.021, -7.456], [0.009, 0.008, -7.44], [-3.202, 0.038, -7.398], [-4.77, -2.744, -7.409], [-4.784, -2.763, -5.481], [-6.389, 0.001, -5.51], [-3.185, 0.011, -5.471], [-4.787, 2.76, -5.543], [0.006, 0.006, -5.505], [-1.591, 2.754, -5.56], [-3.173, 5.516, -5.513], [-6.383, -3.679, -4.86], [-1.589, 4.589, -4.865], [-4.787, -0.914, -4.858], [-6.372, 1.842, -4.865], [-1.587, -0.922, -4.861], [-3.188, 1.856, -4.867], [-4.776, 4.596, -4.868], [-6.377, -3.682, -2.917], [-1.594, 4.602, -2.917], [-4.783, -0.92, -2.917], [-6.377, 1.841, -2.917], [-1.594, -0.92, -2.917], [-3.188, 1.841, -2.917], [-4.783, 4.602, -2.917], [-4.783, -2.761, -2.277], [-6.377, 0.0, -2.277], [-3.188, 0.0, -2.277], [-4.783, 2.761, -2.277], [0.0, 0.0, -2.277], [-1.594, 2.761, -2.277], [-3.188, 5.522, -2.277], [-4.783, -2.761, -0.32], [-6.377, 0.0, -0.32], [-3.188, 0.0, -0.32], [-4.783, 2.761, -0.32], [0.0, 0.0, -0.32], [-1.594, 2.761, -0.32], [-3.188, 5.522, -0.32], [-6.377, -3.682, 0.32], [-1.594, 4.602, 0.32], [-4.783, -0.92, 0.32], [-6.377, 1.841, 0.32], [-1.594, -0.92, 0.32], [-3.188, 1.841, 0.32], [-4.783, 4.602, 0.32], [-6.377, -3.682, 2.277], [-1.594, 4.602, 2.277], [-4.783, -0.92, 2.277], [-6.377, 1.841, 2.277], [-1.594, -0.92, 2.277], [-3.188, 1.841, 2.277], [-4.783, 4.602, 2.277], [-4.783, -2.761, 2.917], [-6.377, 0.0, 2.917], [-3.188, 0.0, 2.917], [-4.783, 2.761, 2.917], [0.0, 0.0, 2.917], [-1.594, 2.761, 2.917], [-3.188, 5.522, 2.917], [-4.793, -2.757, 4.889], [-6.375, -0.01, 4.884], [-3.187, -0.006, 4.867], [-4.789, 2.757, 4.903], [-0.02, -0.001, 4.889], [-1.582, 2.76, 4.876], [-3.178, 5.537, 4.886], [-6.379, -3.69, 5.528], [-1.594, 4.596, 5.513], [-4.768, -0.91, 5.521], [-6.412, 1.824, 5.468], [-1.614, -0.908, 5.55], [-3.161, 1.823, 5.458], [-4.777, 4.63, 5.455], [-6.397, 1.825, 7.475], [-4.741, -0.915, 7.481], [-1.647, -0.894, 7.525], [-4.778, 4.607, 7.446], [-3.22, 0.065, 8.317], [-4.785, 2.754, 7.718], [-1.592, 4.602, 7.47], [-3.174, 1.85, 7.429], [-6.391, -3.715, 7.509], [-4.779, -2.763, 8.053], [-6.354, -0.032, 8.093], [-3.184, 5.54, 8.117], [-1.624, 8.225, 8.161], [-1.609, 2.772, 8.116], [-6.313, -0.09, 10.003], [-3.176, 5.43, 10.012], [-4.78, -2.868, 10.0], [-6.374, -3.796, 10.437], [-7.949, 2.633, 10.15], [-1.612, 2.656, 10.12], [-4.79, -1.028, 10.724], [-4.767, 4.658, 10.808], [-1.585, 4.524, 10.773], [-6.399, 1.608, 11.009], [-1.346, -1.238, 11.168], [-3.262, 1.518, 10.654], [-3.367, -0.968, 12.668], [-4.602, 2.828, 12.4], [-1.273, 5.83, 12.884], [-3.666, 5.193, 13.298], [-5.901, -1.497, 13.353], [-6.866, 2.684, 13.455], [-2.743, 1.315, 13.399], [-4.4, -3.357, 14.356], [-2.01, 3.514, 14.392], [-1.179, -0.569, 14.456], [-5.186, 0.766, 14.451], [-6.783, -3.81, 15.042], [-3.577, -1.064, 15.216], [-4.386, 3.076, 15.122], [-1.209, 5.841, 15.349], [-5.985, -1.556, 16.127], [-2.795, 1.247, 16.166], [-6.752, 2.651, 16.163], [-3.612, 5.367, 16.176], [-5.181, 0.776, 16.976], [-2.003, 3.529, 16.967], [-4.389, -3.363, 16.982], [-1.195, -0.592, 16.976], [-0.403, 1.699, 17.878], [-3.595, -1.057, 17.895], [-1.194, 5.843, 17.912], [-4.387, 3.072, 17.902], [-5.979, -1.535, 18.745], [-2.792, 1.244, 18.759], [-6.774, 2.631, 18.766], [-3.601, 5.374, 18.762], [-1.192, -0.615, 19.622], [-4.387, -3.358, 19.648], [-1.989, 3.56, 19.626], [-5.201, 0.769, 19.625], [-0.396, 1.697, 20.516], [-3.596, -1.059, 20.539], [-1.204, 5.842, 20.571], [-4.389, 3.077, 20.53], [-3.617, 5.379, 21.376], [-6.76, 2.624, 21.373], [-2.793, 1.246, 21.328], [-5.977, -1.525, 21.359]]}, "structure_relaxed_in_r2scan": {"lattice_angstrom": [[-1.594, 8.284, 0.0], [-6.377, -5.523, 0.0], [0.289, -2.869, 36.624]], "species": ["Ga", "Ga", "Ga", "Ga", "Ir", "Ir", "Ir", "Ir", "Ga", "Ga", "Ga", "Ga", "Ir", "Ir", "Ir", "Ga", "Ga", "Ga", "Ga", "Ga", "Ga", "Ga", "N", "N", "N", "N", "N", "N", "N", "Ga", "Ga", "Ga", "Ga", "Ga", "Ga", "Ga", "N", "N", "N", "N", "N", "N", "N", "Ga", "Ga", "Ga", "Ga", "Ga", "Ga", "Ga", "N", "N", "N", "N", "N", "N", "N", "Ga", "Ga", "Ga", "Ga", "Ga", "Ga", "Ga", "N", "N", "N", "N", "N", "N", "N", "Ga", "Ga", "Ga", "Ga", "Ga", "Ga", "Ga", "N", "N", "N", "N", "N", "N", "N", "Ga", "Ga", "Ga", "Ga", "Ga", "Ga", "Ga", "N", "N", "N", "N", "N", "N", "N", "Ga", "Ga", "Ga", "Ga", "Ga", "Ga", "Ga", "N", "N", "N", "N", "Ga", "Ga", "N", "N", "N", "Ga", "Ga", "Ga", "Ga", "Ga", "N", "N", "N", "Ga", "N", "N", "Ga", "Ga", "Ga", "Ga", "Ga", "Ga", "Ir", "Ir", "Ir", "Ga", "Ga", "Ga", "Ga", "Ir", "Ir", "Ir", "Ir", "Ga", "Ga", "Ga", "Ga", "Ir", "Ir", "Ir", "Ir", "Ga", "Ga", "Ga", "Ga", "Ir", "Ir", "Ir", "Ir", "Ga", "Ga", "Ga", "Ga", "Ir", "Ir", "Ir", "Ir", "Ga", "Ga", "Ga", "Ga", "Ir", "Ir", "Ir", "Ir"], "cartesian_positions_angstrom": [[-1.52, 2.271, -14.282], [-2.298, 6.345, -14.256], [-5.468, 3.641, -14.256], [-4.64, -0.499, -14.018], [-7.036, -0.995, -13.56], [-6.316, -5.128, -13.517], [-3.08, -2.372, -13.477], [-3.888, 1.837, -13.489], [-6.209, 1.214, -12.614], [-5.48, -2.753, -12.535], [-2.244, -0.047, -12.471], [-3.32, 4.104, -12.032], [-1.555, 2.36, -11.701], [-2.145, 6.336, -11.655], [-5.759, 3.52, -11.608], [-3.251, 1.485, -10.118], [-1.155, 4.475, -10.228], [-6.171, -3.743, -10.112], [-6.577, 1.708, -10.087], [-4.998, 5.077, -9.953], [-4.718, -0.807, -9.916], [-2.005, -1.06, -9.936], [-1.558, 4.574, -8.191], [-3.202, 1.831, -8.139], [-6.328, -3.697, -8.144], [-6.41, 1.811, -8.135], [-4.775, 4.626, -8.054], [-1.616, -0.904, -8.036], [-4.776, -0.9, -7.923], [-1.59, 2.751, -7.553], [-4.795, 2.76, -7.539], [-3.14, 5.496, -7.486], [-6.397, -0.016, -7.441], [-0.001, -0.003, -7.475], [-3.198, 0.025, -7.377], [-4.778, -2.746, -7.399], [-4.786, -2.769, -5.462], [-6.39, 0.005, -5.484], [-3.177, 0.01, -5.444], [-4.785, 2.754, -5.544], [0.004, 0.002, -5.516], [-1.589, 2.756, -5.553], [-3.174, 5.513, -5.517], [-6.388, -3.686, -4.874], [-1.592, 4.588, -4.877], [-4.788, -0.915, -4.869], [-6.373, 1.846, -4.878], [-1.582, -0.93, -4.874], [-3.186, 1.858, -4.88], [-4.774, 4.59, -4.885], [-6.377, -3.682, -2.917], [-1.594, 4.602, -2.917], [-4.783, -0.92, -2.917], [-6.377, 1.841, -2.917], [-1.594, -0.92, -2.917], [-3.188, 1.841, -2.917], [-4.783, 4.602, -2.917], [-4.783, -2.761, -2.277], [-6.377, 0.0, -2.277], [-3.188, 0.0, -2.277], [-4.783, 2.761, -2.277], [0.0, 0.0, -2.277], [-1.594, 2.761, -2.277], [-3.188, 5.522, -2.277], [-4.783, -2.761, -0.32], [-6.377, 0.0, -0.32], [-3.188, 0.0, -0.32], [-4.783, 2.761, -0.32], [0.0, 0.0, -0.32], [-1.594, 2.761, -0.32], [-3.188, 5.522, -0.32], [-6.377, -3.682, 0.32], [-1.594, 4.602, 0.32], [-4.783, -0.92, 0.32], [-6.377, 1.841, 0.32], [-1.594, -0.92, 0.32], [-3.188, 1.841, 0.32], [-4.783, 4.602, 0.32], [-6.377, -3.682, 2.277], [-1.594, 4.602, 2.277], [-4.783, -0.92, 2.277], [-6.377, 1.841, 2.277], [-1.594, -0.92, 2.277], [-3.188, 1.841, 2.277], [-4.783, 4.602, 2.277], [-4.783, -2.761, 2.917], [-6.377, 0.0, 2.917], [-3.188, 0.0, 2.917], [-4.783, 2.761, 2.917], [0.0, 0.0, 2.917], [-1.594, 2.761, 2.917], [-3.188, 5.522, 2.917], [-4.792, -2.759, 4.876], [-6.377, -0.005, 4.873], [-3.184, 0.0, 4.861], [-4.788, 2.759, 4.886], [-0.016, -0.0, 4.879], [-1.581, 2.763, 4.865], [-3.181, 5.537, 4.877], [-6.382, -3.69, 5.534], [-1.594, 4.597, 5.52], [-4.769, -0.91, 5.516], [-6.408, 1.829, 5.48], [-1.612, -0.908, 5.556], [-3.162, 1.832, 5.47], [-4.778, 4.627, 5.467], [-6.398, 1.83, 7.469], [-4.748, -0.917, 7.451], [-1.64, -0.896, 7.513], [-4.775, 4.61, 7.439], [-3.227, 0.074, 8.298], [-4.788, 2.759, 7.768], [-1.591, 4.6, 7.462], [-3.171, 1.867, 7.427], [-6.392, -3.709, 7.498], [-4.777, -2.759, 8.059], [-6.352, -0.03, 8.102], [-3.178, 5.541, 8.137], [-1.627, 8.23, 8.182], [-1.605, 2.776, 8.15], [-6.296, -0.091, 9.99], [-3.151, 5.438, 10.016], [-4.759, -2.844, 9.991], [-6.343, -3.785, 10.437], [-7.938, 2.644, 10.154], [-1.603, 2.643, 10.137], [-4.767, -1.007, 10.714], [-4.749, 4.725, 10.865], [-1.565, 4.532, 10.805], [-6.421, 1.589, 11.065], [-1.294, -1.248, 11.229], [-3.236, 1.459, 10.737], [-3.364, -0.943, 12.651], [-4.615, 2.848, 12.384], [-1.283, 5.837, 12.896], [-3.663, 5.227, 13.337], [-5.896, -1.452, 13.342], [-6.862, 2.653, 13.489], [-2.77, 1.327, 13.451], [-4.417, -3.346, 14.372], [-2.028, 3.538, 14.441], [-1.193, -0.547, 14.513], [-5.167, 0.767, 14.488], [-6.796, -3.792, 14.98], [-3.577, -1.071, 15.227], [-4.404, 3.084, 15.14], [-1.216, 5.851, 15.363], [-5.992, -1.563, 16.153], [-2.798, 1.253, 16.203], [-6.76, 2.658, 16.185], [-3.626, 5.367, 16.192], [-5.184, 0.777, 17.007], [-2.008, 3.52, 16.999], [-4.403, -3.368, 16.998], [-1.202, -0.587, 17.016], [-0.411, 1.691, 17.934], [-3.599, -1.062, 17.907], [-1.202, 5.832, 17.909], [-4.39, 3.07, 17.94], [-5.985, -1.538, 18.766], [-2.802, 1.233, 18.784], [-6.78, 2.614, 18.78], [-3.607, 5.368, 18.783], [-1.196, -0.642, 19.651], [-4.392, -3.369, 19.647], [-1.998, 3.556, 19.658], [-5.21, 0.752, 19.641], [-0.394, 1.688, 20.545], [-3.608, -1.084, 20.569], [-1.21, 5.823, 20.582], [-4.403, 3.07, 20.573], [-3.63, 5.36, 21.402], [-6.775, 2.595, 21.366], [-2.803, 1.223, 21.314], [-5.983, -1.536, 21.376]]}}], "notes_on_the_results": {"known_limit": "This design's search didn't favour stoichiometric faces.", "notes": ["the chemical potentials given are in the middle of the range that the two crystals allow; the search could add or remove atoms at those, as if from a reservoir, and the interface energy includes what that gained; had the two crystals been their only source, with pure elements left over, the same cells would give about 1.8 J/m², or less if those elements reacted in turn", "at electron barriers under 0.29 eV the Fermi level is inside r²SCAN's own conduction band, whose electrons may hold the barrier up"]}, "run_times": ["structure search with the learned potential PET-MAD (175 atoms): 783 s on 16 vCPUs (AMD EPYC).", "r²SCAN relaxation in our DFT code (175 atoms): 341 s on 16 vCPUs (Intel Xeon).", "r²SCAN single point in our DFT code (175 atoms): 1,142 s on 16 vCPUs (AMD EPYC)."]}